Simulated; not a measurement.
{"material": "amorphous Sb₄₉Se₅₁", "family": "infrared chalcogenide glasses", "design": {"base": "Se", "second": "Sb", "second_percent": 49, "third": null, "third_percent": 0, "fourth": null, "fourth_percent": 0}, "nominal_atomic_percent": {"Sb": 49.0, "Se": 51.0}, "method": "One cell of this glass, which learned potentials quenched from the melt and DFT then relaxed. One cell's values scatter about the glass's. The melts were cooled under a load, which was chosen to bring six trial glasses near their measured densities. So fast a quench leaves more disorder than a real glass has, and the composition may really crystallise or unmix. VASP then calculated the cells in r²SCAN+rVV10 at one k-point, without spin. A cell counts as relaxed if no force is over 0.15 eV/Å. A learned potential proposes how the ions follow a strain or a field, and directions in which it slides are pinned. That can leave one cell's modulus a fifth too high. The moduli are Voigt's averages, an upper bound. Neighbours are counted within 0.4 Å of the sum of their covalent radii but not across four-membered rings, and their means are over the atoms. The mean bond length averages each kind of bond's median. The formation energy is from the elements' crystals and molecules, whose runs had their own cutoff and k-meshes, with no correction. The electrons' responses are plain r²SCAN's. The spectrum is of independent electrons on a finer mesh, with the empty bands raised by HSE06's shift. Tauc's line is fitted where α is 100,000 to 400,000 per cm. The index is at 1550 nm, from that spectrum alone. The index leaves out the defects' absorption, below the Tauc gap or under 0.25 eV in r²SCAN. A nearly gapless cell's index can be a fifth from the others'.", "check_against_measurements": {"summary": "Against measurements on chalcogenide films and glasses, this method's mean error, and its root-mean-square error in a change, were: density 3% low and 4% (32 cases, and 1 with no value); Young's modulus 14% low and 20% (32 cases); index 7% high and 11% (18 cases); dielectric constant κ 4% high and 24% (8 cases, and 2 with no value); Tauc gap 22% low and 29% (27 cases). Over amorphous materials of all sorts, they were 1% high and 2% for 50 bond lengths, and 1% high and 13% for 53 coordination numbers. Between like materials the Tauc gap did no better than predicting no change. There were too few cases to judge dielectric constant κ. No formation energy or thermal conductivity was compared.", "properties": {"density": {"bar": "met", "least_change_taken_as_resolved": "10%"}, "Young's modulus": {"bar": "missed, with an error in a change of 20%, against a bar of 13% and 44% for predicting no change", "least_change_taken_as_resolved": "22%"}, "refractive index": {"bar": "missed, with an error in a change of 11%, against a bar of 3.5% and 22% for predicting no change", "least_change_taken_as_resolved": "13%"}, "mean bond length": {"bar": "missed, with an error in a change of 2.7% among films, against a bar of 2% and 22% for predicting no change", "least_change_taken_as_resolved": "4%"}, "mean coordination number": {"bar": "missed, with an error in a change of 13% (15% among films), against a bar of 10% and 69% for predicting no change", "least_change_taken_as_resolved": "17%"}}, "failed": {"Tauc gap, between like materials": "an error in a change of 29%, against a bar of 9% and 24% for predicting no change"}}, "atoms_in_the_cell": {"Sb": 48, "Se": 50}, "density_g_per_cm3": 5.38, "youngs_modulus_gpa": 22.16, "mean_coordination": 2.673, "mean_bond_length_angstrom": 2.695, "formation_energy_ev_per_atom": -0.13, "static_dielectric_constant": 28.353, "refractive_index": 3.898, "tauc_gap_ev": 0.881, "bulk_modulus_gpa": 16.45, "shear_modulus_gpa": 8.687, "electronic_dielectric_constant": 13.509, "hse06_gap_between_levels_at_gamma_ev": 0.978, "failures": [], "structure_from_the_learned_potential": {"cubic_cell_side_angstrom": 14.311, "positions_angstrom": {"Sb": [[13.214, 11.16, 14.154], [12.291, 5.53, 2.454], [0.963, 0.238, 6.049], [7.033, 1.554, 3.941], [13.578, 5.109, 12.438], [8.839, 4.643, 10.02], [13.037, 9.139, 8.389], [6.59, 13.224, 5.093], [4.879, 8.0, 2.612], [13.039, 0.719, 9.754], [4.155, 1.856, 3.524], [2.431, 8.327, 11.514], [6.021, 5.533, 11.562], [10.283, 0.607, 3.943], [2.204, 0.598, 0.343], [3.851, 7.274, 6.057], [8.437, 11.21, 8.181], [5.496, 13.504, 0.719], [10.273, 3.809, 5.482], [9.687, 8.449, 1.82], [13.239, 13.833, 2.015], [8.909, 8.622, 12.47], [14.047, 13.472, 12.017], [8.687, 12.54, 3.22], [6.856, 4.371, 1.957], [4.103, 12.678, 10.877], [13.719, 5.611, 5.995], [6.609, 1.218, 8.872], [11.596, 10.009, 3.319], [6.098, 8.116, 12.909], [2.308, 11.027, 2.069], [3.042, 1.493, 7.713], [9.052, 2.817, 13.593], [1.533, 6.386, 9.453], [1.993, 5.664, 2.621], [12.603, 9.003, 12.243], [1.891, 11.357, 5.554], [3.07, 10.566, 8.069], [3.424, 6.021, 12.937], [4.373, 3.412, 5.956], [13.426, 11.17, 6.349], [10.476, 13.765, 10.045], [7.888, 8.305, 5.223], [8.588, 11.535, 12.637], [11.599, 4.233, 8.958], [6.302, 7.275, 9.227], [13.475, 2.259, 7.312], [3.99, 1.996, 11.972]], "Se": [[12.783, 3.449, 4.663], [9.341, 6.699, 3.743], [1.198, 0.626, 2.745], [6.739, 6.836, 1.07], [14.07, 10.312, 10.453], [4.727, 12.648, 3.012], [3.939, 5.941, 8.34], [2.367, 12.455, 13.89], [3.758, 9.362, 0.668], [6.715, 9.707, 3.376], [11.622, 7.251, 0.541], [0.084, 4.433, 1.323], [5.08, 9.444, 6.875], [4.884, 3.151, 9.839], [1.332, 3.371, 8.328], [10.38, 2.105, 7.368], [0.023, 9.709, 1.614], [6.474, 3.218, 13.95], [0.297, 7.553, 13.173], [12.494, 13.69, 4.566], [7.275, 11.992, 10.418], [10.929, 5.994, 6.823], [2.325, 0.352, 10.724], [0.935, 8.019, 7.443], [8.497, 13.65, 7.218], [12.171, 2.678, 11.224], [9.448, 3.972, 1.589], [2.37, 9.232, 4.131], [0.235, 12.91, 7.999], [10.924, 11.487, 1.153], [9.682, 5.091, 12.434], [4.546, 12.752, 8.273], [3.807, 3.896, 1.807], [13.585, 7.244, 3.967], [8.871, 8.117, 9.96], [6.902, 2.824, 6.787], [1.716, 4.298, 11.825], [11.403, 1.315, 1.683], [14.131, 1.129, 13.69], [12.847, 6.345, 10.247], [6.501, 11.207, 14.159], [5.813, 0.107, 11.832], [10.832, 11.302, 9.179], [8.52, 2.077, 10.48], [1.79, 4.596, 4.944], [7.706, 0.358, 1.539], [9.753, 10.701, 5.06], [6.086, 6.214, 5.187], [11.411, 13.374, 12.465], [5.089, 9.131, 10.551]]}}, "structure_relaxed_by_dft": {"cubic_cell_side_angstrom": 14.459, "positions_angstrom": {"Sb": [[13.436, 11.251, 14.383], [12.485, 5.693, 2.522], [0.405, 0.094, 5.962], [7.246, 1.508, 3.76], [13.704, 5.217, 12.673], [8.855, 4.539, 9.804], [13.278, 9.127, 8.601], [6.71, 13.382, 4.962], [5.015, 8.162, 2.705], [13.11, 0.777, 9.973], [4.281, 1.818, 3.503], [2.449, 8.321, 11.735], [6.036, 5.619, 11.791], [10.533, 0.67, 4.167], [2.222, 0.696, 0.294], [3.969, 7.379, 6.208], [8.598, 11.205, 8.393], [5.649, 13.694, 0.685], [10.485, 4.096, 5.568], [9.614, 8.534, 1.792], [13.429, 14.116, 1.852], [8.908, 8.817, 12.497], [14.072, 13.515, 12.169], [9.0, 12.701, 3.303], [7.074, 4.562, 2.008], [3.928, 12.866, 10.994], [14.064, 5.682, 6.092], [6.95, 0.787, 8.615], [11.592, 9.954, 3.32], [6.053, 8.306, 12.933], [2.407, 11.186, 2.164], [3.093, 1.712, 7.802], [8.945, 2.895, 13.622], [1.557, 6.363, 9.676], [2.045, 5.719, 2.685], [12.81, 9.109, 12.46], [1.892, 11.435, 5.653], [3.097, 10.69, 8.164], [3.443, 6.0, 13.161], [4.621, 3.406, 5.938], [13.592, 11.034, 6.435], [10.569, 13.875, 10.246], [8.043, 8.253, 5.325], [8.581, 11.745, 12.652], [11.704, 4.32, 9.112], [6.353, 7.253, 9.348], [13.457, 2.25, 7.393], [4.022, 2.042, 11.878]], "Se": [[13.026, 3.548, 4.823], [9.341, 6.679, 3.654], [1.213, 0.777, 2.701], [6.64, 6.936, 0.972], [14.284, 10.396, 10.663], [5.011, 12.68, 3.023], [3.966, 5.979, 8.459], [2.492, 12.679, 14.126], [3.875, 9.499, 0.78], [6.935, 9.787, 3.519], [11.77, 7.451, 0.677], [0.079, 4.534, 1.363], [5.157, 9.581, 7.008], [4.724, 2.873, 9.507], [1.198, 3.433, 8.246], [10.379, 2.385, 7.47], [0.136, 9.904, 1.754], [6.427, 3.254, 14.267], [0.305, 7.609, 13.431], [12.737, 13.61, 4.608], [7.222, 12.052, 10.432], [11.145, 6.217, 6.92], [2.205, 0.44, 10.885], [1.054, 8.076, 7.698], [8.825, 13.769, 7.366], [12.119, 2.742, 11.349], [9.587, 4.229, 1.307], [2.47, 9.375, 4.232], [14.398, 12.985, 8.007], [11.098, 11.532, 1.209], [9.397, 5.143, 12.294], [4.437, 12.951, 8.398], [3.886, 3.915, 1.921], [13.92, 7.313, 4.039], [8.813, 8.483, 9.957], [7.069, 2.578, 6.66], [1.675, 4.285, 12.13], [11.566, 1.455, 1.886], [14.202, 1.052, 13.877], [13.04, 6.442, 10.446], [6.528, 11.384, 14.194], [5.746, 0.056, 11.896], [10.974, 11.411, 9.424], [8.408, 2.054, 10.472], [1.932, 4.668, 5.034], [7.936, 0.274, 1.425], [10.022, 10.967, 5.151], [6.226, 6.29, 5.39], [11.494, 13.405, 12.686], [4.997, 9.137, 10.584]]}}, "run_times": ["melt and quench on a learned NEP in LAMMPS, and an anneal on PET-MAD-S 1.6, 6 runs (98 to 102 atoms): 816 to 1,437 s each on 4 vCPUs (AMD EPYC, Intel Xeon).", "r²SCAN+rVV10 relaxation in VASP, 5 runs (98 to 102 atoms): 618 to 939 s each on 16 vCPUs (AMD EPYC, Intel Xeon).", "r²SCAN response to a field in VASP, with no result: 8,096 s on 16 vCPUs (AMD EPYC).", "r²SCAN+rVV10 elastic constants in VASP, 5 runs (98 to 102 atoms): 664 to 1,515 s each on 16 vCPUs (AMD EPYC, Intel Xeon).", "HSE06 levels in VASP, 3 runs (98 to 102 atoms): 207 to 271 s each on 16 vCPUs (AMD EPYC, Intel Xeon).", "r²SCAN optical spectrum in VASP, 3 runs (98 to 102 atoms): 492 to 511 s each on 16 vCPUs (AMD EPYC, Intel Xeon).", "r²SCAN response to a field in VASP, 2 runs (98 to 102 atoms): 1,312 to 2,445 s each on 16 vCPUs (AMD EPYC, Intel Xeon).", "r²SCAN+rVV10 force constants in VASP, 2 runs (98 to 102 atoms): 411 to 1,141 s each on 16 vCPUs (AMD EPYC, Intel Xeon)."]}